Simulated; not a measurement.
{"formula": "Sr3Ga2As4", "space_group": "C2/c", "property": "orbital make-up of the electronic states", "method": {"name": "r²SCAN+rVV10, with Löwdin's projections of the states", "program": "our DFT code", "known_error": "In our tests on 61 crystals, our DFT code and VASP agreed within 0.05 eV on a centre and 1 point on a share nine times in ten, but another choice of orbitals often changes a share by 10 to 60% of itself, and typically moves a centre by 0.1 eV, or by 0.3 for an early metal's d and 0.7 for a metal's p."}, "notes": ["Our DFT code projects the states on free atoms' orbitals, made orthogonal by Löwdin's method, and our own script averages over energy, so counts and shares are approximate.", "A shell's centre is the mean energy of the middle 80% of its filled states, over all its element's atoms, and its marks are the means around their 10% and 90% points. Its count includes its share of the bonds, so a formally empty shell has one too.", "Energies are from the valence-band top, and states are counted down to −17 eV. A shell may have gaps between its marks, so its centre is a mean and needn't be a level. Weight in a distant band can pull a mark far out, and the centre too.", "The shares of the highest filled and the lowest empty state are means over any states that are degenerate with them. Those within 0.3 eV can differ, since a flatter band nearby can outweigh that state.", "The rest of the states lies in shells that aren't named, such as most elements' outer s, or in no orbital, as between the atoms. Most metals' empty p shells aren't projected on, so their neighbours' counts and shares take in part of that weight.", "The empty d shell of Sr is projected on for the shares, and not for the counts.", "The d shell of Sr is wide enough to take in part of the neighbours' states, so its weight in the filled states can be too high."], "caution": "The crystal's structure or ground state is in some doubt; see the notes after the results.", "structure": {"cell": {"a": 13.494, "b": 10.486, "c": 6.786, "beta": 90.34}, "sites": [["Sr", "4e", 0, 0.1003, 0.25], ["Sr", "8f", 0.1231, 0.3727, 0.9656], ["Ga", "8f", 0.2037, 0.1206, 0.583], ["As", "8f", 0.1169, 0.3249, 0.477], ["As", "8f", 0.1563, 0.0848, 0.9282]], "relaxed_in": "r²SCAN+rVV10", "starting_structure": "a calculated one from the Materials Project"}, "values": {"filled_shells": {"Ga 4s": {"electrons_per_atom": 1.1, "centre_eV": -7.22, "lower_mark_eV": -11.6, "upper_mark_eV": -4.6}, "Ga 4p": {"electrons_per_atom": 1.9, "centre_eV": null, "lower_mark_eV": null, "upper_mark_eV": -1.7}, "As 4s": {"electrons_per_atom": 1.6, "centre_eV": -10.38, "lower_mark_eV": -11.6, "upper_mark_eV": -6.5}, "As 4p": {"electrons_per_atom": 4.3, "centre_eV": -2.16, "lower_mark_eV": -4.9, "upper_mark_eV": -0.9}}, "shares_within_0.3_eV_of_the_valence_band_top_percent": {"As 4p": 89, "Sr 4d": 5, "Ga 4p": 2, "As 4s": 1, "the rest": 3}, "shares_within_0.3_eV_of_the_conduction_band_bottom_percent": {"Sr 4d": 38, "Ga 4s": 24, "As 4p": 18, "Ga 4p": 7, "As 4s": 3, "the rest": 10}, "shares_of_the_highest_filled_state_percent": {"As 4p": 95, "Sr 4d": 1, "Ga 4p": 1, "the rest": 2}, "shares_of_the_lowest_empty_state_percent": {"Sr 4d": 36, "Ga 4s": 23, "As 4p": 14, "Ga 4p": 6, "As 4s": 6, "the rest": 16}}, "ground_state": {"method": "r²SCAN+rVV10", "program": "our DFT code", "energy_above_hull_meV_per_atom": 0, "magnetic_order": "none"}, "notes_on_the_results": {"notes": ["Part of Ga 4p lies far down, among the s bands, which pull its lower mark down to −10.6 eV, and can pull its centre too, which comes out at −4.88 eV, so neither is given as a value.", "The remaining notes are on the crystal's structure and ground state.", "At its size, the gap in r²SCAN+rVV10 is typically 20 to 40% too narrow, by our tests, and can be under half the real one."]}, "run_times": {"this_property": ["Our DFT code, r²SCAN+rVV10 single point with density of states, 2 runs (18 atoms, 36 k-points, 392-point k-mesh for the density of states): 53 to 55 s each on 16 vCPUs (AMD EPYC).", "Of these, the runs added for the analysis of the shells (methods run: r²SCAN+rVV10) used 14 vCPU-minutes.", "Of these, the runs added for the analysis of the band edges (methods run: r²SCAN+rVV10) used 15 vCPU-minutes.", "A calculation may also rest on runs that weren't added for it."]}}